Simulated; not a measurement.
{"formula": "InSnAsSe", "space_group": "P3m1", "property": "relaxed structure and formation energy", "method": {"name": "r²SCAN+rVV10", "program": "dft", "known_error": "On layered crystals in our tests, it missed measured formation enthalpies by 0.08 eV per atom and volumes by 1.9% on average. Its competing phases and elements may have used any of our builds. Put on one zero, their energies agreed within 0.13 meV per atom in nine of ten, but about one magnetic run in fifty ended in another state."}, "notes": ["A learned potential took the relaxation's first steps, and DFT finished it. No distortion of lower symmetry was looked for, except any that an order of spins or orbitals brings, so the crystal may be unstable against one.", "The values with spin–orbit coupling rest on a further run, with no atom moved. All the others leave it out.", "The hull is built from a list of measured and predicted phases of these elements, in the same method. Most of those were relaxed by a learned potential and then loosely by DFT, which in a few left the potential's cell as it was.", "Our list of phases has no other structure of this formula, so none was compared."], "caution": "Some of these results are doubtful; see the notes after them.", "values": {"formation_energy_eV_per_atom": -0.352, "energy_above_hull_meV_per_atom": 67, "cohesive_energy_eV_per_atom": 3.32, "band_gap_eV": 0.34, "gap_is_direct": false, "least_direct_gap_eV": 0.46, "density_g_per_cm3": 5.52, "volume_Å3_per_atom": 29.11, "magnetic_order": "none", "formation_energy_with_spin_orbit_eV_per_atom": -0.351, "band_gap_with_spin_orbit_eV": 0.29, "least_direct_gap_with_spin_orbit_eV": 0.38, "dimensions_of_bonding": 2, "is_polar": true, "nearest_neighbours_Å": {"Sn–As": 2.64, "In–Se": 2.65}, "neighbours": {"In": "3 Se at 2.65 Å and 1 Sn at 2.81 Å [InSe₃, with angles of 100°]", "Sn": "3 As at 2.64 Å and 1 In at 2.81 Å [SnAs₃, with angles of 101°]", "As": "3 Sn at 2.64 Å", "Se": "3 In at 2.65 Å"}, "lowest_mixture_of_other_formulas": [{"formula": "InAs", "space_group": "F-43m", "share_of_atoms": 0.5, "formation_energy_eV_per_atom": -0.36, "structure_is_from": "the Materials Project"}, {"formula": "SnSe", "space_group": "Pnma", "share_of_atoms": 0.5, "formation_energy_eV_per_atom": -0.478, "structure_is_from": "the Materials Project"}], "energy_above_that_mixture_meV_per_atom": 67}, "structure": {"cell": {"a": 4.059, "c": 8.163}, "sites": [["In", "1a", 0, 0, 0], ["Sn", "1a", 0, 0, 0.3441], ["As", "1b", "1/3", "2/3", 0.4923], ["Se", "1c", "2/3", "1/3", 0.8485]], "relaxed_in": "r²SCAN+rVV10", "before_relaxation": {"source": "a calculated one from the Alexandria database", "space_group": "P3m1", "cell": {"a": 4.116, "c": 8.536}, "sites": [["In", "1a", 0, 0, 0], ["Sn", "1a", 0, 0, 0.3338], ["As", "1b", "1/3", "2/3", 0.4777], ["Se", "1c", "2/3", "1/3", 0.8533]]}}, "notes_on_the_results": {"notes": ["With a gap as narrow as this crystal's, r²SCAN+rVV10 can put the wrong valley lowest, as it does in Ge.", "Through its 3 Se, In shares corners with 6 In (In–Se–In 100°). Through its 3 As, Sn shares corners with 6 Sn (Sn–As–Sn 101°).", "The strongest bonds, judged by their lengths, form layers, and the shortest contact between those is As–Se at 3.73 Å.", "The formation energy is relative to fcc In, grey Sn, grey As and trigonal Se.", "No moments survive from a start with parallel spins.", "The band gap is indirect, from a point near k = (0.05, 0.03, 0.49) to A. At their nearest, the two edges' k-points lie 0.13 Å⁻¹ apart. The least direct gap lies at a point near k = (0.02, 0.01, 0.5). Here k is in the reciprocal axes of the conventional cell.", "In r²SCAN+rVV10, a gap as narrow as this crystal's is often half the real one, or less."]}, "run_times": {"relaxation_and_ground_state": ["The learned potential PET-MAD, first guess at the structure, which DFT may not use (4 atoms): 16 s on 4 vCPUs (AMD EPYC).", "r²SCAN+rVV10 single point, 2 runs (4 atoms, 108 k-points): 7 s and 11 s (spin-polarised) on 4 vCPUs (AMD EPYC).", "r²SCAN+rVV10 relaxation, 3 runs (4 atoms): from 15 s (108 k-points, 7 steps) to 24 s (405 k-points, 6 steps) on 4 vCPUs (AMD EPYC), summing to 58 s.", "r²SCAN+rVV10 single point with band energies, 4 runs (4 atoms, 243 k-points): from 11 s (bands at 22 k-points) to 18 s (bands at 140 k-points) on 4 vCPUs (AMD EPYC), summing to 51 s.", "r²SCAN+rVV10+SOC single point with band energies (4 atoms, 108 k-points, bands at 10 k-points): 16 s on 4 vCPUs (AMD EPYC).", "Together these used 11 vCPU-minutes."]}}